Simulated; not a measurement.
{"formula": "KGaH4", "space_group": "Pnma", "property": "point defect", "of": {"defect": "Ba on K's site"}, "method": {"name": "HSE06 supercell at one k-point, with the atoms held where r²SCAN left them after a search in PBEsol, and corrected for its size", "program": "VASP 6.6.1, with our DFT code for the band gap and the permittivities, and pydefect 0.10.1 for the correction"}, "notes": ["Charges from +1 to −3 were calculated, in a supercell of 96 atoms whose images lie 11.5 Å apart. There, at one mean-value k-point, away from Γ, VASP relaxed 20 defect structures with PBEsol, and then, with r²SCAN, the best at each charge that the defect held. A relaxation stops, often at its first step in the second functional, once it is predicted to gain under 4 meV more in the first or 8 meV in the second, and that gain is counted. One that runs out of steps may have up to 50 meV left. The size correction (after Kumagai and Oba) uses a static permittivity of 6.0 to 8.2 by axis.", "This Ba has its usual valence at a charge of +1, so at −1 and −3 the last electrons may be trapped on the host's atoms beside it. Only the nearest neighbours are listed, so longer bonds may be left out.", "The remaining notes are on the crystal's structure and ground state.", "The gap in r²SCAN is typically 20 to 30% too narrow, by our tests."], "caution": "Some of these results are doubtful; see the notes after them.", "structure": {"cell": {"a": 8.944, "b": 5.511, "c": 7.213}, "sites": [["K", "4c", 0.1793, 0.25, 0.1651], ["Ga", "4c", 0.0668, 0.25, 0.6905], ["H", "4c", 0.1998, 0.25, 0.546], ["H", "4c", 0.4078, 0.25, 0.904], ["H", "8d", 0.0835, 0.0175, 0.8198]], "relaxed_in": "r²SCAN", "starting_structure": "a measured one, of the deuterated compound, from the Crystallography Open Database"}, "values": {"host_band_gap_eV": 6.24, "stable_charges": [1, -1, -3], "transition_levels": [{"charges": "+1/-1", "above_valence_band_eV": 5.0, "below_conduction_band_eV": 1.24}, {"charges": "-1/-3", "above_valence_band_eV": 6.15, "below_conduction_band_eV": 0.09}]}, "ground_state": {"method": "r²SCAN", "program": "our DFT code", "energy_above_hull_meV_per_atom": 0, "magnetic_order": "none"}, "notes_on_the_results": {"notes": ["VASP then ran HSE06 on five of the defect's structures and on the perfect cell, with the atoms held. Those are the states that were stable in r²SCAN or might become so, and the hybrid hasn't tested any other charge. The valence-band top is the perfect cell's highest level, moved by r²SCAN's step from its k-point to the true top, and the gap of 6.2 eV is HSE06's by our DFT code.", "As the Fermi level rises through the gap, the defect's charge goes from +1 to −1, then −3. (+1/−1) lies 5.00 eV above the valence-band top and 1.24 eV below the conduction-band bottom. It takes more than one electron at once (negative U), and there the charge 0 lies 0.28 eV higher. (−1/−3) lies 6.15 eV above the valence-band top and 0.09 eV below the conduction-band bottom. It takes more than one electron at once (negative U), and there the charge −2 lies 0.34 eV higher.", "Counting from the valence-band top, the study from r²SCAN's energies, in the same gap, has (+1/−1) at 4.94 eV; (−1/−3) at 6.08 eV.", "At a charge of +1, it has 12 H at 2.70 to 2.99 Å, where K had 12 H at 2.75 to 3.34 Å. At a charge of −1, it has 10 H at 2.49 to 3.22 Å, where K had 12 H at 2.75 to 3.34 Å (of which 2 H are now 3.22 Å away), and lies 0.4 Å off the site, and 2 H atoms have moved 1.0 to 1.3 Å off their sites. At a charge of −3, it has 8 H at 2.55 to 3.19 Å, where K had 12 H at 2.75 to 3.34 Å (of which 4 H are now 3.24 to 4.99 Å away), and lies 0.3 Å off the site, and 2 H atoms have moved 1.4 to 1.8 Å off their sites.", "That near the conduction-band bottom, and at so high a charge, (−1/−3) may not lie in the gap at all, given the error of the correction for the cell's size.", "In the study in r²SCAN, the last electron at a charge of −3 is bound hardly more deeply, if at all, than one that traps itself in the perfect crystal, which gains 0.67 eV with its self-interaction avoided. So it may belong or pass to the host, and that charge may not be stable. HSE06 often makes so wide a gap too narrow, by a few tenths of an eV or, in the widest, by over 2 eV, so levels may lie further from one edge or both than is given, and one just inside the true gap may be missed.", "The remaining notes are on the crystal's structure and ground state.", "An estimate puts this formula's other structure higher. It rests on a stored DFT result in ABINIT's r²SCAN, shifted by a fit to the scale of our DFT code's r²SCAN. Only the shift depends on a structure that a learned potential relaxed."], "on_the_method": {"known_error": "Twenty donors' levels were 0.13 eV from measured ones on average, but the eight deeper than 0.1 eV were 0.3 off and the worst 1.2."}}, "run_times": {"this_property": ["Our DFT code, r²SCAN single point (24 atoms, 36 k-points): 10 s on 4 vCPUs (AMD EPYC).", "Our DFT code, HSE06 single point with band energies (24 atoms, 16 k-points, bands at 5 k-points): 77 s on 16 vCPUs (AMD EPYC).", "Our DFT code, r²SCAN single point with band energies (24 atoms, 64 k-points, bands at 4 k-points): 13 s on 4 vCPUs (AMD EPYC).", "Our DFT code, r²SCAN DFPT Γ-point phonons, permittivity and Born charges with their ground state (24 atoms, 36 k-points, further k-points of its own for the field's response): 31 s on 16 vCPUs (AMD EPYC).", "pydefect, finite-size charge corrections, 25 runs: 2 to 3 s each on 4 vCPUs, summing to 57 s.", "Its runs, timed or not, include those on the perfect crystal, and the semilocal search for the defect's structures."]}}